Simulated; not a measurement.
{"formula": "AgBS2", "space_group": "P2_1", "property": "lattice thermal conductivity", "of": {"temperature_K": 300}, "method": {"name": "the phonons' Boltzmann equation with three-phonon, four-phonon and isotope scattering, and wave-like tunnelling between branches, on forces from r²SCAN", "program": "The DFT code, phono3py 4.13 and FourPhonon 1.3, with our own scripts for the force constants", "known_error": "In our tests near 300 K, some in PBEsol, crystals that were too anharmonic for this method or had imaginary modes came out at 0.3 to 4 times the measured value."}, "notes": ["The crystal is taken as perfectly ordered, and any mixing of its elements on one kind of site, as in a solid solution, would usually lower the conductivity, and greatly if their masses differ widely.", "An element's sites are numbered in the order in which the structure lists them.", "Wavevectors q are in the reciprocal axes of the conventional cell.", "The remaining notes are on the crystal's structure and ground state.", "r²SCAN puts Cu's and Ag's filled d levels too high, so such a compound's gap is typically 0.6 to 1.1 eV too narrow, and can close."], "caution": "Some of these results are doubtful; see the notes after them.", "structure": {"cell": {"a": 4.269, "b": 4.854, "c": 7.511, "beta": 100.23}, "sites": [["Ag", "2a", 0.1778, 0, 0.1153], ["B", "2a", 0.102, 0.1016, 0.6133], ["S", "2a", 0.1599, 0.2962, 0.407], ["S", "2a", 0.2931, 0.2141, 0.8305]], "relaxed_in": "r²SCAN", "starting_structure": "a calculated one from the Alexandria database"}, "values": {"conductivity_W_per_m_K": null}, "ground_state": {"method": "r²SCAN", "program": "dft", "energy_above_hull_meV_per_atom": 72, "magnetic_order": "none"}, "notes_on_the_results": {"notes": ["The conductivity isn't settled, since the calculation gives its phonons a mean width of 16.0% of their frequencies, counting none as over 100%, which is too wide for the method, whose limit is 8%. That width may be the method's error, since the crystal has stiff bonds, with phonons up to 919 cm⁻¹, and where such bonds swing, as in a molecular ion, this method can overstate four-phonon scattering. Without four-phonon scattering, whose calculated rates are unsure once they are so high, the mean width would be 6.9%. The fitted force constants give no imaginary phonon.", "The solution itself came to 0.51 W/(m K), as a mean over directions. That and the figures below may be far off, and count as no values. In our tests, crystals that were too anharmonic mostly came out at 0.4 to 0.9 times their measured conductivities, but CuI at 4 times. The force constants were fitted to the forces in 178 randomly displaced supercells, with Born charges found by perturbation theory with r²SCAN.", "By direction, the solution came to 0.28 W/(m K) along a, 0.76 along b and 0.49 along c, and its principal values are 0.27, 0.50 and 0.76. The lowest lies 2° from a.", "The heat capacity is 1.74 MJ/(m³ K). In displacements as large as classical thermal motion's, the cubic forces are 19% of the harmonic ones. The strongest bonds set that figure, which says little of a loosely held atom. Over all the modes, most of which carry little heat, the phonons' widths are on average 16.0% of their frequencies, and would be 6.9% without four-phonon scattering. Four-phonon collisions make 33% of the scattering of those that carry the heat.", "Half of the heat is carried by phonons below 89 cm⁻¹, and nine tenths below 450, in a spectrum that reaches 919 and whose widest gap runs from 473 to 699. Half is carried by free paths of over 1.3 nm, in modes that hold 3.8% of the heat capacity. Half is carried by phonons that are faster than 1.7 km/s, and half by those that live longer than 0.85 ps. These medians follow whichever modes still carry the heat, so more scattering can raise them. Those figures are of the mean over directions. In the worst one, half of the heat is carried by modes that hold 0.16% of the heat capacity, and the carriers' velocities have a median component that way of 1.2 km/s, and their lifetimes a median of 5.7 ps. In the best, those are 4.7%, 1.6 km/s and 0.61 ps.", "By frequency, in steps of 100 cm⁻¹ from zero, the shares of the heat are 52, 11, 3, 5, 24, 0, 0 and 4%, with 1% above 800. By branch, counted from the lowest at each wavevector, the first 6 carry 22, 15, 3, 3, 2 and 3%, and the other 18 together 51%.", "These are the 8 modes with the largest shares of the heat on this mesh of 1,365 wavevectors, each with its number of equivalent wavevectors, its frequency, speed and lifetime, and their joint share: branch 1 at q = (1/15, 0, 0), ×2, 9 cm⁻¹, 2.4 km/s, 19 ps, 2.3%; branch 2 at q = (1/15, 1/13, 0), ×4, 16 cm⁻¹, 2.1 km/s, 12 ps, 2.0%; branch 1 at q = (0, 1/13, 1/7), ×4, 14 cm⁻¹, 1.8 km/s, 14 ps, 1.9%; branch 2 at q = (1/15, 0, 0), ×2, 12 cm⁻¹, 2.0 km/s, 20 ps, 1.7%; branch 1 at q = (2/15, 1/13, 0), ×4, 14 cm⁻¹, 2.2 km/s, 10 ps, 1.6%; branch 1 at q = (1/15, 0, −1/7), ×2, 15 cm⁻¹, 1.9 km/s, 17 ps, 1.5%; branch 2 at q = (1/15, 0, −1/7), ×2, 17 cm⁻¹, 2.1 km/s, 13 ps, 1.4%; branch 2 at q = (0, 1/13, 0), ×2, 12 cm⁻¹, 2.2 km/s, 13 ps, 1.4%. The modes nearest Γ also stand for the longer waves that the mesh misses, so their shares, and those of the lowest frequencies, depend on the mesh. The four-phonon rates are sampled at random, so the lifetime and share of a mode that is scattered mostly that way can be far off.", "It would be 56% higher without four-phonon scattering, 5% higher with one isotope of each element, and the same by relaxation times. Tunnelling between modes gives 39% of it, or 0.20 W/(m K), which is left out of the shares of the heat above. Our own correction for the longest sound waves, which phono3py's mesh samples poorly, gives 6% of the conductivity. In grains of 100 nm, whose walls scatter every phonon, it is 0.49 W/(m K), or 96% as much. That includes 0.20 W/(m K) of tunnelling, which was calculated again with the walls' scattering added to the modes' widths. Of the heat in those grains, tunnelling aside, half is carried below 134 cm⁻¹ and nine tenths below 453, and the lowest three branches carry 37%. With tunnelling, the conductivity within such a grain is 0.25 W/(m K) along a, 0.74 along b and 0.47 along c. Tunnelling isn't calculated again for the mean values without four-phonon scattering and with one isotope of each element, but is held at 0.20 W/(m K).", "By the fitted force constants, the lowest optical mode at Γ is 35 cm⁻¹, with 91% of its kinetic energy on Ag; and the lowest mode of the waves that double the cell, at q = (1/2, 1/2, 0), is 25 cm⁻¹, with 71% of its kinetic energy on Ag and 27% on S (14% on S2 and 13% on S1). Under 40 cm⁻¹ the fit can be off by tens of cm⁻¹, and can hide a weak instability. A mode can be low because its atoms are heavy, so these shares needn't show which atom is held most loosely.", "At 300 K its phonons are strongly damped. Heat then also shifts their frequencies, which is left out, and can change the value by a third or more. The widths and the four-phonon share may be too high, and the conductivity too low, since the crystal has stiff bonds, with phonons up to 919 cm⁻¹, and where such bonds swing, as in a molecular ion, this method can overstate four-phonon scattering.", "A separate calculation of its harmonic spectrum, by frozen waves, found no imaginary mode at its own wavevectors.", "The remaining notes are on the crystal's structure and ground state.", "The crystal lies 72 meV per atom above another structure of this formula, one built by analogy with a form of NaBS₂, in space group R3c."]}, "run_times": {"this_property": ["Drawing of randomly displaced supercells: 2 s on 4 vCPUs (AMD EPYC).", "r²SCAN single point, 144 runs: from 12 s (24 atoms, 12 k-points) to 51 s (40 atoms, 2×2×2 k-mesh) on 4 vCPUs (Intel Xeon), summing to 58 min.", "r²SCAN single point, 38 runs: from 5 s to 18 s (both of those: 40 atoms, 12 k-points) on 16 vCPUs, summing to 6.9 min.", "r²SCAN DFPT permittivity and Born charges with their ground state (8 atoms, 108 k-points, further k-points of its own for the field's response): 12 s on 16 vCPUs (AMD EPYC).", "phono3py and FourPhonon, phonon Boltzmann transport with three-phonon scattering and randomly sampled four-phonon processes, after a fit of force constants to given forces (8 atoms, 1,365 three-phonon q-points): 7.0 min on 16 vCPUs (AMD EPYC).", "Together these used 7.7 vCPU-hours."]}}